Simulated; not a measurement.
{"material": "amorphous Si₃₀Zr₂₇Hf₂₄Al₁₉ oxynitride with 31% N", "family": "amorphous high-κ oxides", "design": {"base": "Zr", "second": "Si", "second_percent": 30, "third": "Hf", "third_percent": 24, "fourth": "Al", "fourth_percent": 19, "nitrogen": 31}, "nominal_atomic_percent": {"Al": 7.17, "Hf": 9.06, "N": 19.3, "O": 42.96, "Si": 11.32, "Zr": 10.19}, "method": "One cell of this glass, which learned potentials quenched from the melt and DFT then relaxed. One cell's values scatter about the glass's. Springs kept the hot anions from pairing. So fast a quench leaves more disorder than a real glass has, and the composition may really crystallise or unmix. VASP then calculated the cells in r²SCAN+rVV10 at one k-point, without spin. A learned potential proposes how the ions follow a strain or a field, and directions in which it slides are pinned. That can leave one cell's modulus a fifth too high. The moduli are Voigt's averages, an upper bound. Neighbours are counted within 1.32 times the cation's usual distance to its three nearest anions, and their means are over the cations. The mean bond length averages each kind of bond's median. The formation energy is from the elements' crystals and molecules, with no correction. The electrons' responses are plain r²SCAN's. The spectrum is of independent electrons on a finer mesh, with the empty bands raised by HSE06's shift. Tauc's line is fitted where α is 30,000 to 200,000 per cm, and no gap is given where it ends well below the cells' lowest transitions. The index is at 633 nm, from ε∞ in a finite field, with that spectrum's dispersion.", "check_against_measurements": {"summary": "Against measurements on dense films and bulk glasses of oxides and oxynitrides, this method's mean error, and its root-mean-square error in a change, were: density 1% low and 5% (45 cases); Young's modulus 18% low and 21% (29 cases); index 1% high and 3% (34 cases); dielectric constant κ 3% low and 37% (76 cases); Tauc gap 13% low and 23% (31 cases, and 1 with no value). Over amorphous materials of all sorts, they were 1% high and 2% for 50 bond lengths, and 1% high and 13% for 53 coordination numbers. No formation energy or thermal conductivity was compared.", "properties": {"density": {"bar": "met", "least_change_taken_as_resolved": "12%"}, "Young's modulus": {"bar": "missed, with an error in a change of 21% (23% among films), against a bar of 11% and 64% for predicting no change", "least_change_taken_as_resolved": "26%"}, "refractive index": {"bar": "missed, with an error in a change of 4.1% among films, against a bar of 3.5% and 19% for predicting no change", "least_change_taken_as_resolved": "7%"}, "dielectric constant κ": {"bar": "missed, with an error in a change of 37% (45% among films), against a bar of 15% and 90% for predicting no change", "least_change_taken_as_resolved": "57%"}, "Tauc gap": {"bar": "missed, with an error in a change of 23%, against a bar of 9% and 39% for predicting no change", "least_change_taken_as_resolved": "26%"}, "mean bond length": {"bar": "missed, with an error in a change of 2.7% among films, against a bar of 2% and 22% for predicting no change", "least_change_taken_as_resolved": "4%"}, "mean coordination number": {"bar": "missed, with an error in a change of 13% (15% among films), against a bar of 10% and 69% for predicting no change", "least_change_taken_as_resolved": "17%"}}}, "atoms_in_the_cell": {"Al": 7, "Hf": 9, "N": 19, "O": 42, "Si": 11, "Zr": 10}, "density_g_per_cm3": 5.258, "youngs_modulus_gpa": 124.467, "mean_coordination": 5.054, "mean_bond_length_angstrom": 1.983, "formation_energy_ev_per_atom": -2.705, "static_dielectric_constant": 14.135, "refractive_index": 2.054, "tauc_gap_ev": 4.104, "bulk_modulus_gpa": 99.959, "shear_modulus_gpa": 48.151, "electronic_dielectric_constant": 4.055, "hse06_gap_between_levels_at_gamma_ev": 3.742, "failures": [], "structure_from_the_learned_potential": {"cubic_cell_side_angstrom": 10.787, "positions_angstrom": {"Al": [[10.714, 2.015, 1.617], [5.338, 4.226, 10.658], [7.108, 5.052, 8.786], [8.643, 4.133, 4.691], [4.742, 0.943, 4.269], [2.776, 5.445, 10.634], [5.834, 4.956, 3.048]], "Hf": [[3.251, 6.833, 4.649], [4.004, 10.413, 1.199], [5.958, 9.462, 5.755], [4.106, 10.704, 8.721], [3.439, 3.171, 2.001], [7.513, 3.147, 1.454], [9.248, 3.378, 9.512], [9.632, 10.666, 9.871], [0.889, 5.945, 7.799]], "N": [[6.546, 0.17, 4.09], [0.492, 9.63, 6.514], [7.322, 4.333, 10.597], [1.792, 7.067, 3.105], [7.669, 8.318, 6.142], [7.754, 1.455, 9.592], [1.593, 6.847, 0.292], [5.448, 4.302, 8.675], [5.389, 3.666, 1.774], [2.895, 0.334, 10.394], [10.057, 7.222, 6.59], [7.741, 4.47, 3.063], [10.394, 5.102, 9.173], [7.115, 0.998, 1.462], [4.254, 5.06, 4.075], [0.647, 7.666, 8.808], [10.411, 8.895, 0.358], [8.066, 3.711, 7.926], [3.578, 3.248, 10.621]], "O": [[0.669, 10.321, 9.145], [3.937, 8.578, 0.28], [2.456, 9.06, 4.354], [7.669, 9.765, 10.307], [5.67, 9.605, 7.784], [5.378, 0.111, 10.393], [0.707, 2.117, 5.905], [6.13, 7.404, 9.619], [8.429, 9.601, 2.438], [2.665, 0.363, 7.285], [0.1, 1.993, 3.302], [4.693, 1.752, 8.118], [4.634, 2.529, 4.942], [4.695, 7.968, 5.383], [2.509, 5.261, 8.877], [9.067, 0.001, 5.015], [9.173, 7.406, 3.83], [1.542, 2.191, 0.944], [10.435, 5.875, 1.704], [10.061, 0.44, 1.143], [4.479, 5.819, 0.259], [4.231, 10.537, 5.439], [5.802, 9.45, 1.942], [3.013, 4.143, 6.393], [9.233, 9.244, 8.363], [2.233, 3.28, 4.028], [2.207, 7.028, 6.296], [7.813, 6.549, 8.044], [2.178, 9.575, 1.742], [7.022, 0.716, 6.538], [6.247, 6.591, 2.419], [8.03, 5.484, 5.616], [8.309, 7.03, 0.524], [1.885, 2.338, 8.853], [10.424, 4.187, 4.681], [3.053, 8.951, 8.442], [3.949, 1.129, 2.644], [10.176, 1.649, 8.864], [9.511, 3.01, 0.846], [8.072, 2.502, 4.932], [0.075, 9.375, 3.133], [2.194, 4.793, 1.589]], "Si": [[7.011, 10.456, 2.495], [9.939, 9.688, 1.756], [8.391, 6.762, 6.484], [6.946, 0.45, 10.649], [1.629, 8.754, 3.02], [7.783, 0.961, 5.11], [1.276, 6.148, 1.813], [10.568, 8.535, 7.635], [2.416, 1.972, 10.355], [0.612, 2.911, 4.502], [3.589, 3.753, 4.943]], "Zr": [[5.591, 7.52, 0.676], [1.796, 8.88, 10.25], [6.751, 2.244, 7.959], [7.233, 8.56, 8.529], [9.649, 8.888, 5.037], [10.206, 6.741, 10.505], [0.795, 0.976, 7.507], [3.652, 3.581, 8.242], [8.415, 6.359, 2.391], [2.591, 9.278, 6.403]]}}, "structure_relaxed_by_dft": {"cubic_cell_side_angstrom": 10.769, "positions_angstrom": {"Al": [[10.695, 2.007, 1.61], [5.33, 4.195, 10.646], [7.086, 5.076, 8.789], [8.625, 4.136, 4.696], [4.733, 0.95, 4.256], [2.766, 5.433, 10.623], [5.819, 4.946, 3.05]], "Hf": [[3.241, 6.827, 4.669], [4.002, 10.386, 1.197], [5.964, 9.462, 5.769], [4.108, 10.694, 8.699], [3.43, 3.162, 2.01], [7.5, 3.149, 1.458], [9.225, 3.385, 9.503], [9.614, 10.634, 9.855], [0.904, 5.926, 7.771]], "N": [[6.536, 0.189, 4.074], [0.502, 9.624, 6.493], [7.319, 4.348, 10.589], [1.764, 7.027, 3.115], [7.657, 8.302, 6.153], [7.722, 1.461, 9.545], [1.586, 6.832, 0.293], [5.444, 4.277, 8.671], [5.382, 3.648, 1.774], [2.881, 0.322, 10.372], [10.055, 7.227, 6.569], [7.725, 4.467, 3.07], [10.378, 5.099, 9.16], [7.119, 1.004, 1.451], [4.234, 5.055, 4.054], [0.655, 7.642, 8.8], [10.4, 8.889, 0.35], [8.049, 3.735, 7.909], [3.586, 3.226, 10.603]], "O": [[0.664, 10.292, 9.111], [3.96, 8.569, 0.247], [2.491, 9.021, 4.332], [7.639, 9.754, 10.277], [5.679, 9.595, 7.793], [5.354, 0.153, 10.386], [0.71, 2.114, 5.898], [6.105, 7.313, 9.553], [8.42, 9.585, 2.442], [2.665, 0.369, 7.27], [0.067, 2.002, 3.299], [4.687, 1.751, 8.073], [4.62, 2.535, 4.939], [4.662, 7.972, 5.441], [2.5, 5.245, 8.87], [9.061, 0.014, 4.994], [9.142, 7.387, 3.821], [1.537, 2.19, 0.948], [10.391, 5.865, 1.685], [10.044, 0.436, 1.146], [4.472, 5.795, 0.256], [4.234, 10.531, 5.43], [5.794, 9.437, 1.938], [2.991, 4.17, 6.381], [9.234, 9.204, 8.367], [2.218, 3.274, 4.023], [2.181, 7.007, 6.299], [7.871, 6.539, 8.059], [2.197, 9.521, 1.732], [7.008, 0.682, 6.525], [6.221, 6.578, 2.416], [8.01, 5.472, 5.632], [8.258, 7.059, 0.496], [1.877, 2.333, 8.842], [10.41, 4.195, 4.693], [3.063, 8.939, 8.412], [3.94, 1.126, 2.636], [10.156, 1.647, 8.867], [9.494, 3.006, 0.847], [8.047, 2.509, 4.965], [0.088, 9.355, 3.127], [2.178, 4.771, 1.577]], "Si": [[7.0, 10.446, 2.484], [9.927, 9.666, 1.756], [8.399, 6.752, 6.483], [6.925, 0.468, 10.619], [1.635, 8.714, 3.014], [7.768, 0.959, 5.101], [1.255, 6.124, 1.806], [10.577, 8.526, 7.626], [2.415, 1.962, 10.342], [0.603, 2.909, 4.5], [3.574, 3.761, 4.936]], "Zr": [[5.597, 7.477, 0.646], [1.811, 8.855, 10.227], [6.739, 2.26, 7.917], [7.228, 8.523, 8.531], [9.631, 8.875, 5.024], [10.174, 6.752, 10.459], [0.789, 0.969, 7.506], [3.648, 3.575, 8.231], [8.387, 6.352, 2.37], [2.611, 9.28, 6.387]]}}, "run_times": ["melt and quench on the learned potential PET-MAD-S 1.6 (with VASP's single points, to correct its pressure), 6 runs (98 to 101 atoms): 2,999 to 8,252 s each on 4 vCPUs (AMD EPYC, Intel Xeon).", "r²SCAN+rVV10 relaxation in VASP, 6 runs (98 to 101 atoms): 181 to 472 s each on 16 vCPUs (AMD EPYC).", "r²SCAN response to a field in VASP, 4 runs (98 atoms): 847 to 1,622 s each on 16 vCPUs (AMD EPYC, Intel Xeon).", "r²SCAN+rVV10 force constants in VASP, 4 runs (98 atoms): 415 to 715 s each on 16 vCPUs (AMD EPYC, Intel Xeon).", "r²SCAN+rVV10 elastic constants in VASP, 6 runs (98 to 101 atoms): 591 to 1,223 s each on 16 vCPUs (AMD EPYC, Intel Xeon).", "HSE06 levels in VASP, 4 runs (98 atoms): 132 to 203 s each on 16 vCPUs (AMD EPYC, Intel Xeon).", "r²SCAN optical spectrum in VASP, 4 runs (98 atoms): 418 to 948 s each on 16 vCPUs (AMD EPYC, Intel Xeon)."]}